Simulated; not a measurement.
{"formula": "Ba13Sn8Si6As22", "space_group": "I-42m", "property": "band gap under pressure", "method": {"name": "r²SCAN+rVV10, from cells of slightly less and more volume with the shape and atoms relaxed, at 0 K", "program": "dft", "known_error": "In our tests of r²SCAN on nine mostly stiff crystals without moments, the gap's dE/d ln V was on average 1.0 eV from the measured one and its dE/dP 7 meV per GPa, though a soft crystal's error per GPa can be many times that."}, "notes": ["The slopes leave out spin–orbit coupling, which can change them."], "caution": "The crystal's structure or ground state is in some doubt; see the notes after the results.", "structure": {"cell": {"a": 14.488, "c": 13.624}, "sites": [["Ba", "2a", 0, 0, 0], ["Ba", "8i", 0.1675, 0.1675, 0.326], ["Ba", "16j", 0.1255, 0.367, 0.5844], ["Sn", "16j", 0.0497, 0.2279, 0.8334], ["Si", "4d", 0, 0.5, 0.25], ["Si", "8i", 0.0846, 0.0846, 0.5994], ["As", "4e", 0, 0, 0.2844], ["As", "8g", 0.1868, 0, 0.5], ["As", "8i", 0.1695, 0.1695, 0.9738], ["As", "8i", 0.1791, 0.1791, 0.6981], ["As", "16j", 0.0922, 0.3982, 0.3444]], "relaxed_in": "r²SCAN+rVV10", "starting_structure": "a measured one from the Crystallography Open Database"}, "values": {"gap_slope_with_pressure_meV_per_GPa": -66.4, "gap_slope_with_log_volume_eV": 2.49, "least_direct_gap_slope_with_log_volume_eV": 2.12, "hydrostatic_bulk_modulus_GPa": 37.5}, "ground_state": {"method": "r²SCAN+rVV10", "program": "dft", "energy_above_hull_meV_per_atom": 0, "band_gap_eV": 0.92, "band_gap_with_spin_orbit_eV": 0.9, "magnetic_order": "none"}, "notes_on_the_results": {"notes": ["With 2% less and more volume (steps of 0.02 in ln V), and the shape and atoms relaxed, the pressure changes by +0.79 and −0.71 GPa, which is a bulk modulus of 37.5 GPa. Each 1% of volume changes a by 0.22% and c by 0.57%.", "The r²SCAN+rVV10 gap changes by −52 meV when squeezed and by +48 meV when stretched, so dE/d ln V is 2.49 eV and dE/dP is −66.4 meV per GPa.", "The least direct gap changes by −45 meV when squeezed and by +40 meV when stretched, so its dE/d ln V is 2.12 eV and its dE/dP is −56.5 meV per GPa.", "The remaining notes are on the crystal's structure and ground state.", "At its size, the gap in r²SCAN+rVV10 is typically 20 to 40% too narrow, by our tests, and can be under half the real one."]}, "run_times": {"this_property": ["r²SCAN+rVV10 relaxation in a fixed cell, 5 runs (49 atoms, 3×3×3 k-mesh): from 38 s (1 step) to 1.9 min (6 steps) on 16 vCPUs (AMD EPYC), summing to 6.0 min.", "r²SCAN+rVV10 single point with band energies, 3 runs (49 atoms, bands at 28 k-points): from 70 s (2×2×2 k-mesh) to 99 s (3×3×3 k-mesh) on 16 vCPUs (AMD EPYC), summing to 4.0 min.", "Together these used 2.7 vCPU-hours."]}}